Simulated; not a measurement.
{"formula": "AgTeO4", "space_group": "P-1", "property": "band gap", "method": {"name": "HSE06, without phonons or spin–orbit coupling, but for the values that name the coupling", "program": "dft", "known_error": "We have no test on such magnets, and in our tests on 44 magnetic insulators of 3d metals HSE06 missed the measured gap by 0.7 eV on average."}, "notes": ["HSE06's band edges were sought on its k-mesh, at points where the ground state's bands lie at or near their edges, and where its own levels pointed to a narrower gap. So a place that symmetry doesn't fix is usually taken from those bands, and is only rough.", "That is with the moments along c, and is only an estimate, since a magnet's band edges may be other states in the two methods.", "Coordinates of k are in the reciprocal axes of the conventional cell.", "The remaining notes are on the crystal's structure and ground state.", "r²SCAN can choose the wrong magnetic order, or give one to a crystal that really has none."], "values": {"band_gap_eV": 1.76, "gap_type": "indirect", "valence_top_at": "zone-boundary point k = (0.5, 0.5, −0.5)", "conduction_bottom_at": "zone-boundary point k = (0, 0.5, −0.5)", "least_direct_gap_eV": 1.99, "least_direct_gap_at": "near k = (0, 0.25, −0.33)", "band_gap_with_spin_orbit_eV": 1.75, "sizes_of_the_largest_moments_within_atomic_spheres_μB": {"Ag": 0.45, "O": 0.1}}, "structure": {"cell": {"a": 5.005, "b": 5.379, "c": 6.184, "alpha": 94.58, "beta": 107.43, "gamma": 90.34}, "sites": [["Ag", "2i", 0.2034, 0.7443, 0.4882], ["Te", "1a", 0, 0, 0], ["Te", "1e", 0.5, 0.5, 0], ["O", "2i", 0.0179, 0.045, 0.3102], ["O", "2i", 0.2154, 0.7048, 0.0906], ["O", "2i", 0.2832, 0.4485, 0.6929], ["O", "2i", 0.3468, 0.2023, 0.0831]], "relaxed_in": "r²SCAN", "starting_structure": "a calculated one from the Alexandria database"}, "ground_state": {"method": "r²SCAN", "program": "dft", "energy_above_hull_meV_per_atom": 72, "band_gap_eV": 0.44, "band_gap_with_spin_orbit_eV": 0.42, "magnetic_order": "antiferromagnetic"}, "notes_on_the_results": {"notes": ["The gap with spin–orbit coupling is HSE06's, less the 0.01 eV that the coupling takes from the gap in r²SCAN on this structure.", "The remaining notes are on the crystal's structure and ground state.", "The crystal's relaxation began in space group C2/c with 12 atoms in the primitive cell, and didn't keep that symmetry.", "The crystal lies 72 meV per atom above another structure of this formula, one built by analogy with a form of AgNpO₄, in space group P2_1/c."]}, "run_times": {"this_property": ["HSE06 single point with band energies (12 atoms, 48 k-points, bands at 5 k-points, spin-polarised): 59 s on 16 vCPUs (Intel Xeon)."]}}